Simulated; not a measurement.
{"formula": "AgNb4S8", "space_group": "R3m", "property": "electric field gradients and quadrupole couplings", "method": {"name": "r²SCAN+rVV10", "program": "dft", "known_error": "In our tests on 74 crystals, none a known magnet or with a U, 83 quadrupole couplings lay typically 10% from the measured ones, but small ones can be far off, and in four salts with nearly degenerate d orbitals Fe's Mössbauer splittings were mostly 1.6 to 3 times too large."}, "notes": ["The gradients are for atoms at rest. Vzz is the tensor's principal value of largest size. A coupling is the size of eQVzz/h, for the isotope's tabulated quadrupole moment Q (Stone, IAEA, INDC(NDS)-0833, 2021). A site's number counts its element's sites in the structure's order.", "The gradients are those of the magnetic state, whose order, uneven filling of the orbitals or slight distortion can give a site a gradient or an asymmetry that the structure's symmetry forbids. Where it makes a site's atoms differ, the largest is given. An NQR line leaves out the hyperfine field of that order, which would split it.", "The remaining notes are on the crystal's structure and ground state.", "r²SCAN+rVV10 can give a metal moments that are too large, or that the real one lacks, and can choose the wrong order."], "caution": "The crystal's structure or ground state is in some doubt; see the notes after the results.", "structure": {"cell": {"a": 3.355, "c": 76.315}, "sites": [["Ag", "3a", 0, 0, 0], ["Nb", "3a", 0, 0, 0.0449], ["Nb", "3a", 0, 0, 0.1231], ["Nb", "3a", 0, 0, 0.5369], ["Nb", "3a", 0, 0, 0.6147], ["S", "3a", 0, 0, 0.1831], ["S", "3a", 0, 0, 0.2239], ["S", "3a", 0, 0, 0.4361], ["S", "3a", 0, 0, 0.4768], ["S", "3a", 0, 0, 0.6908], ["S", "3a", 0, 0, 0.7314], ["S", "3a", 0, 0, 0.9283], ["S", "3a", 0, 0, 0.9685]], "relaxed_in": "r²SCAN+rVV10", "starting_structure": "a calculated one from the Materials Project"}, "values": {"sites": {"Ag": {"Vzz_1e21_V_per_m2": -11.2, "asymmetry": 0.0}, "Nb1": {"Vzz_1e21_V_per_m2": -1.63, "asymmetry": 0.0, "Vzz_axis": "along c", "isotope": "93Nb", "quadrupole_coupling_size_MHz": 12.6, "highest_NQR_line_MHz": 2.1}, "Nb2": {"Vzz_1e21_V_per_m2": -7.7, "asymmetry": 0.0, "Vzz_axis": "along c", "isotope": "93Nb", "quadrupole_coupling_size_MHz": 59.6, "highest_NQR_line_MHz": 9.93}, "Nb3": {"Vzz_1e21_V_per_m2": -7.69, "asymmetry": 0.0, "Vzz_axis": "along c", "isotope": "93Nb", "quadrupole_coupling_size_MHz": 59.5, "highest_NQR_line_MHz": 9.91}, "Nb4": {"Vzz_1e21_V_per_m2": -4.65, "asymmetry": 0.0, "Vzz_axis": "along c", "isotope": "93Nb", "quadrupole_coupling_size_MHz": 36.0, "highest_NQR_line_MHz": 5.99}, "S1": {"Vzz_1e21_V_per_m2": -3.42, "asymmetry": 0.0, "isotope": "33S", "quadrupole_coupling_size_MHz": 5.74, "highest_NQR_line_MHz": 2.87}, "S2": {"Vzz_1e21_V_per_m2": -3.09, "asymmetry": 0.0, "isotope": "33S", "quadrupole_coupling_size_MHz": 5.18, "highest_NQR_line_MHz": 2.59}, "S3": {"Vzz_1e21_V_per_m2": -3.22, "asymmetry": 0.0, "isotope": "33S", "quadrupole_coupling_size_MHz": 5.41, "highest_NQR_line_MHz": 2.7}, "S4": {"Vzz_1e21_V_per_m2": -3.42, "asymmetry": 0.0, "isotope": "33S", "quadrupole_coupling_size_MHz": 5.74, "highest_NQR_line_MHz": 2.87}, "S5": {"Vzz_1e21_V_per_m2": 1.66, "asymmetry": 0.0, "isotope": "33S", "quadrupole_coupling_size_MHz": 2.79, "highest_NQR_line_MHz": 1.39}, "S6": {"Vzz_1e21_V_per_m2": -2.37, "asymmetry": 0.0, "isotope": "33S", "quadrupole_coupling_size_MHz": 3.97, "highest_NQR_line_MHz": 1.99}, "S7": {"Vzz_1e21_V_per_m2": -1.57, "asymmetry": 0.0, "isotope": "33S", "quadrupole_coupling_size_MHz": 2.63, "highest_NQR_line_MHz": 1.32}, "S8": {"Vzz_1e21_V_per_m2": 2.82, "asymmetry": 0.0, "isotope": "33S", "quadrupole_coupling_size_MHz": 4.73, "highest_NQR_line_MHz": 2.36}}}, "ground_state": {"method": "r²SCAN+rVV10", "program": "dft", "energy_above_hull_meV_per_atom": 8, "magnetic_order": "ferromagnetic", "kind_of_order_is_decided_in_this_method": false}, "notes_on_the_results": {"notes": ["By Löwdin's projections, Nb2's d orbitals hold 3.98 electrons, and dxy + dx²−y² − (dxz + dyz)/2 − dz² is +0.02, with z along the axis of Vzz; Nb3's d orbitals hold 3.98 electrons, and dxy + dx²−y² − (dxz + dyz)/2 − dz² is +0.02, with z along the axis of Vzz; Nb4's d orbitals hold 4.11 electrons, and dxy + dx²−y² − (dxz + dyz)/2 − dz² is +0.03, with z along the axis of Vzz. These counts move charge from anions to cations, so they compare only between sites with like neighbours, and to about 0.03 electron. A positive imbalance makes Vzz more positive, but uneven p orbitals, which aren't counted, often outweigh it.", "At Ag, S1, S2, S3, S4, S5, S6, S7 and S8, a coarser mesh of k-points may change the gradient by up to a quarter, or by 0.04 × 10²¹ V/m² where it is small.", "The remaining notes are on the crystal's structure and ground state.", "The crystal's relaxation moved far from the starting structure.", "Another structure of this formula, one built by analogy with a form of AgTa₄S₈, in space group P-1, lies 8 meV per atom below the crystal.", "The magnetic order is undecided, since the lowest states are too close to rank with confidence."]}, "run_times": {"this_property": ["r²SCAN+rVV10 single point with electric field gradients, 2 runs (13 atoms, spin-polarised): 62 s (722 k-points) and 78 s (484 k-points) on 16 vCPUs (AMD EPYC).", "r²SCAN+rVV10 single point (13 atoms, 512 k-points, spin-polarised): 59 s on 16 vCPUs (AMD EPYC).", "Together these used 53 vCPU-minutes."]}}